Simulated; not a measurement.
{"formula": "C12H24AgI3S6", "space_group": "C2/m", "property": "orbital make-up of the electronic states", "method": {"name": "r²SCAN+rVV10, with Löwdin's projections of the states", "program": "our DFT code", "known_error": "In our tests on 61 crystals, our DFT code and VASP agreed within 0.05 eV on a centre and 1 point on a share nine times in ten, but another choice of orbitals often changes a share by 10 to 60% of itself, and typically moves a centre by 0.1 eV, or by 0.3 for an early metal's d and 0.7 for a metal's p."}, "notes": ["Our DFT code projects the states on free atoms' orbitals, made orthogonal by Löwdin's method, and our own script averages over energy, so counts and shares are approximate.", "A shell's centre is the mean energy of the middle 80% of its filled states, over all its element's atoms, and its marks are the means around their 10% and 90% points. Its count includes its share of the bonds, so a formally empty shell has one too.", "Energies are from the valence-band top, and states are counted down to −12 eV, or −17 for C 2p, S 3p and I 5p. A shell may have gaps between its marks, so its centre is a mean and needn't be a level. Weight in a distant band can pull a mark far out, and the centre too.", "The shares of the highest filled and the lowest empty state are means over any states that are degenerate with them. Those within 0.3 eV can differ, since a flatter band nearby can outweigh that state.", "The rest of the states lies in shells that aren't named, such as most elements' outer s, or in no orbital, as between the atoms. Most metals' empty p shells aren't projected on, so their neighbours' counts and shares take in part of that weight.", "These states are calculated without spin–orbit coupling, which would split I 5p.", "The remaining notes are on the crystal's structure and ground state.", "r²SCAN+rVV10 puts Cu's and Ag's filled d levels too high, so such a compound's gap is typically 0.6 to 1.1 eV too narrow, and can close."], "structure": {"cell": {"a": 18.493, "b": 11.673, "c": 5.161, "beta": 96.11}, "sites": [["Ag", "2a", 0, 0, 0], ["C", "8j", 0.0414, 0.2864, 0.0151], ["C", "8j", 0.1661, 0.158, 0.1852], ["C", "8j", 0.1796, 0.1218, 0.9105], ["H", "8j", 0.0621, 0.2684, 0.8286], ["H", "8j", 0.0625, 0.3694, 0.0845], ["H", "8j", 0.1659, 0.1915, 0.772], ["H", "8j", 0.1876, 0.0946, 0.3287], ["H", "8j", 0.1951, 0.2384, 0.2325], ["H", "8j", 0.2375, 0.103, 0.9083], ["S", "4i", 0.1294, 0, 0.7667], ["S", "8j", 0.0729, 0.1771, 0.2512], ["I", "2d", 0, 0.5, 0.5], ["I", "4i", 0.3409, 0, 0.4566]], "relaxed_in": "r²SCAN+rVV10", "starting_structure": "a measured one from the Crystallography Open Database"}, "values": {"filled_shells": {"Ag 4d": {"electrons_per_atom": 9.9, "centre_eV": -2.81, "lower_mark_eV": -3.9, "upper_mark_eV": -0.9}, "C 2p": {"electrons_per_atom": 3.2, "centre_eV": null, "lower_mark_eV": null, "upper_mark_eV": -3.9}, "H 1s": {"electrons_per_atom": 0.6, "centre_eV": -6.38, "lower_mark_eV": -10.1, "upper_mark_eV": -3.5}, "S 3p": {"electrons_per_atom": 4.1, "centre_eV": null, "lower_mark_eV": null, "upper_mark_eV": -1.0}, "I 5p": {"electrons_per_atom": 5.2, "centre_eV": -2.27, "lower_mark_eV": -4.5, "upper_mark_eV": -1.3}}, "shares_within_0.3_eV_of_the_valence_band_top_percent": {"S 3p": 62, "Ag 4d": 28, "H 1s": 4, "C 2p": 3, "the rest": 2}, "shares_within_0.3_eV_of_the_conduction_band_bottom_percent": {"I 5p": 90, "C 2p": 2, "H 1s": 1, "S 3p": 1, "the rest": 6}, "shares_of_the_highest_filled_state_percent": {"S 3p": 63, "Ag 4d": 28, "H 1s": 4, "C 2p": 3, "the rest": 2}, "shares_of_the_lowest_empty_state_percent": {"I 5p": 90, "C 2p": 2, "H 1s": 2, "the rest": 6}}, "ground_state": {"method": "r²SCAN+rVV10", "program": "our DFT code", "energy_above_hull_meV_per_atom": 60, "magnetic_order": "none"}, "notes_on_the_results": {"notes": ["Part of C 2p lies far down, among the s bands, which pull its lower mark down to −11.5 eV, and can pull its centre too, which comes out at −6.68 eV, so neither is given as a value.", "Part of S 3p lies far down, among the s bands, which pull its lower mark down to −8.9 eV, and can pull its centre too, which comes out at −3.82 eV, so neither is given as a value."]}, "run_times": {"this_property": ["Our DFT code, r²SCAN+rVV10 single point with density of states (46 atoms, 45 k-points, 396-point k-mesh for the density of states): 83 s on 16 vCPUs (Intel Xeon)."]}}